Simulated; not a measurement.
{"material": "Yb₃Si₅ on Ga₂AsP(001)", "family": "semiconductors under one contact", "design": {"semiconductor": "Ga2AsP", "face": "(001)", "contact": "Yb3Si5"}, "name": "Yb₃Si₅ on Ga₂AsP(001)", "semiconductor": "Ga2AsP", "semiconductor_face": "(001)", "contact": "Yb3Si5", "contact_structure": "AlB₂ type with ordered vacancies", "contact_space_group": "P-62m", "spin": "none, so any magnetic order is left out", "terminating_element": null, "segregated_element": null, "method": "Periodic cells of alternating semiconductor and contact, each with two interfaces and its own orientation of the contact, which takes the strain. The learned potential PET-MAD chose each cell's endings and arrangement. Our DFT code then relaxed all but the semiconductor's middle in r²SCAN (PAW, 480 eV). A barrier joins r²SCAN's Fermi level to the bulk's HSE06 band edges through the electrostatic potential in that middle, with spin–orbit coupling in the valence edge. It and the interface energy are means of the cell's two interfaces. The interface energy is against the bulk semiconductor and the strained contact, whose strain energy is r²SCAN's, at the chemical potentials given, which are in the middle of any range that is left free, and against the pure element for any added atoms. What any stress in that crystal adds to their difference is taken out. The comparison with measurements doesn't test that strain energy. The interface energy with no reservoir has each cell at the potentials that favour it least, of those that the two crystals allow with the difference between the two mixed elements held as given. A relaxation has settled once its forces are under 0.12 eV/Å and the next step promises under 0.03 eV, or once they are under 0.35 eV/Å and two steps have gained under 0.03 eV.", "check_against_measurements": {"summary": "The calculated electron barriers were compared with 84 published values, for cleanly laid metals and a few silicides on 16 semiconductors, and their difference between two semiconductors under one contact was 0.42 eV off (root mean square), or 0.38 eV without two partly finished cases. Diamond, SiC, GaN and ZnO were then set aside, as their barriers had been 0.6 to 1.2 eV off in separate checks of changing the contact, and on the other eleven it was 0.30 eV off, against 0.58 eV for predicting none, with barriers that were 0.16 eV too low on average, and nearly 0.4 eV on ZnS, ZnTe and CdTe. The difference between two contacts on one III–V crystal was worse than predicting none, and so was that between two nitrides or other such compounds on Si or Ge. On Ge, counting a later comparison, six of the seven contacts that were calculated under 0.35 eV measure 0.49 to 0.60. The ordered alloys, InAs, GaSb, AlSb, AlP, BP, BAs, BeTe, CdSe, the polar faces of CdS, compound contacts on any of these but Si and Ge, hole barriers, interface energies and the effect of changing the face are unchecked.", "properties": {"electron barrier": {"bar": "missed, with an error in a change of 0.42 eV, against a bar of 0.40 and 1.50 for predicting no change, once two partly finished cases are counted", "least_change_taken_as_resolved": "0.45 eV"}}, "failed": {"a barrier's change between two contacts on one III–V crystal": "an error in a change of 0.22 eV, against a bar of 0.40 and 0.17 for predicting no change", "a barrier's change between two nitrides or other such compounds on Si or Ge": "an error in a change of 0.36 eV, against a bar of 0.40 and 0.26 for predicting no change"}}, "notes": ["arsenic's chemical potential is against its layers as r²SCAN relaxed them, which lie much further apart than in grey arsenic", "every interface is clean and at 0 K; the search lets the outer 3 to 4 Å of each crystal mix, which for a reactive metal can take up most or all of the contact, as that may be only 11 Å thick", "the search is short and can miss the lowest arrangement, and the barriers have no image lowering or band bending", "the k-mesh is shifted to leave out the zone's centre, so states at a band's very edge aren't sampled; a negative barrier means that the Fermi level lies in the band, and its size is rough", "VASP supplied the band edges' small steps from the k-mesh to the true extrema, and the spin–orbit shift", "the two mixed elements' chemical potentials differ as the energies of formation of GaAs and GaP do, or as nearly as the contact allows", "Ga₂AsP is an ordered crystal, which stands for the alloy with equal parts"], "caution": "Some of these results are doubtful; see the notes after them.", "electron_barrier_eV": 0.7, "hole_barrier_eV": 1.1, "hse06_band_gap_eV": 1.81, "interface_energy_J_per_m2": -0.14, "interface_energy_with_no_reservoir_J_per_m2": 0.53, "values_are": "means over the cells", "cells_without_a_result": 0, "barrier_standard_error_eV": 0.15, "barrier_standard_error_is": "from the difference between a cell's two interfaces", "chemical_potentials_against_the_elements_eV": {"Ga": -0.44, "As": -0.44, "P": -0.59, "Yb": -0.79, "Si": -0.47}, "cells": [{"contact_face": "(11-20)", "contact_strains_percent": [2.2, -4.5], "area_angstrom2": 92.7, "formula": "As31Ga54P30Si40Yb30", "electron_barrier_eV": 0.73, "hole_barrier_eV": 1.07, "interface_energy_J_per_m2": -0.13, "rough_electron_barriers_at_the_semiconductors_upper_and_lower_faces_from_the_field_in_its_middle_eV": [1.06, 0.41], "k_mesh": [4, 2, 1], "largest_force_eV_per_angstrom": 0.096, "relaxation_settled": false, "thickest_mixed_layer_angstrom": 1.5, "contact_atoms": 70, "contact_atoms_over_3.6_angstrom_from_the_semiconductors": 46, "structure_from_the_learned_potential": {"lattice_angstrom": [[7.861, 0.0, 0.0], [0.0, 11.792, 0.0], [-1.97, -5.848, 42.737]], "species": ["Si", "Si", "Si", "Si", "Si", "Si", "Si", "Si", "Si", "Si", "Yb", "Yb", "Yb", "Yb", "Yb", "Yb", "P", "P", "P", "P", "P", "P", "Ga", "Ga", "Ga", "Ga", "Ga", "Ga", "As", "As", "As", "As", "As", "As", "Ga", "Ga", "Ga", "Ga", "Ga", "Ga", "P", "P", "P", "P", "P", "P", "Ga", "Ga", "Ga", "Ga", "Ga", "Ga", "As", "As", "As", "As", "As", "As", "Ga", "Ga", "Ga", "Ga", "Ga", "Ga", "P", "P", "P", "P", "P", "P", "Ga", "Ga", "Ga", "Ga", "Ga", "Ga", "As", "As", "As", "As", "As", "As", "Ga", "Ga", "Ga", "Ga", "Ga", "Ga", "P", "P", "P", "P", "P", "P", "Ga", "Ga", "Ga", "Ga", "Ga", "Ga", "As", "As", "As", "As", "As", "As", "Ga", "Ga", "Ga", "Ga", "Ga", "Ga", "P", "P", "P", "P", "P", "P", "Ga", "Ga", "Ga", "Ga", "Ga", "Ga", "As", "As", "As", "As", "As", "As", "Yb", "Yb", "Yb", "Yb", "Yb", "Yb", "Si", "Si", "As", "Si", "Si", "Si", "Si", "Si", "Si", "Si", "Si", "Yb", "Yb", "Yb", "Yb", "Yb", "Yb", "Si", "Si", "Si", "Si", "Si", "Si", "Si", "Si", "Si", "Si", "Yb", "Yb", "Yb", "Yb", "Yb", "Yb", "Si", "Si", "Si", "Si", "Si", "Si", "Si", "Si", "Si", "Si", "Yb", "Yb", "Yb", "Yb", "Yb", "Yb"], "cartesian_positions_angstrom": [[1.968, 9.824, -16.285], [5.898, 9.824, -16.286], [5.901, 2.013, -16.241], [1.97, 2.014, -16.241], [5.903, 5.84, -16.235], [1.972, 5.838, -16.234], [5.897, 7.861, -15.08], [5.899, -0.003, -15.083], [1.968, -0.002, -15.083], [1.966, 7.861, -15.08], [0.003, 2.044, -13.858], [3.933, 2.044, -13.858], [0.003, 5.814, -13.854], [3.933, 5.814, -13.854], [0.003, 9.827, -13.818], [3.933, 9.827, -13.818], [5.898, 0.022, -12.678], [1.968, 0.022, -12.678], [1.968, 7.842, -12.677], [5.898, 7.842, -12.676], [1.967, 3.929, -12.66], [5.898, 3.929, -12.66], [3.929, 3.928, -11.195], [-0.001, 3.928, -11.195], [3.932, 0.025, -11.175], [0.002, 0.025, -11.175], [0.002, 7.832, -11.175], [3.932, 7.832, -11.175], [3.929, 9.824, -9.78], [-0.002, 9.824, -9.78], [-0.001, 5.879, -9.749], [3.93, 1.978, -9.748], [3.93, 5.879, -9.749], [-0.001, 1.978, -9.748], [5.894, 9.825, -8.302], [1.964, 9.826, -8.302], [5.895, 5.9, -8.297], [5.895, 1.958, -8.296], [1.964, 1.958, -8.296], [1.964, 5.9, -8.297], [5.896, -0.006, -6.97], [5.896, 3.928, -6.971], [5.896, 7.862, -6.971], [1.965, 11.786, -6.97], [1.965, 3.928, -6.971], [1.965, 7.862, -6.971], [0.0, 0.0, -5.61], [0.0, 3.931, -5.61], [0.0, 7.862, -5.61], [3.93, 11.792, -5.61], [3.93, 3.931, -5.61], [3.93, 7.862, -5.61], [0.0, 1.965, -4.171], [0.0, 5.896, -4.171], [0.0, 9.827, -4.171], [3.93, 1.965, -4.171], [3.93, 5.896, -4.171], [3.93, 9.827, -4.171], [5.896, 1.965, -2.731], [5.896, 5.896, -2.731], [5.896, 9.827, -2.731], [1.965, 1.965, -2.731], [1.965, 5.896, -2.731], [1.965, 9.827, -2.731], [5.896, 0.0, -1.39], [5.896, 3.931, -1.39], [5.896, 7.862, -1.39], [1.965, 11.792, -1.39], [1.965, 3.931, -1.39], [1.965, 7.862, -1.39], [0.0, 0.0, -0.048], [0.0, 3.931, -0.048], [0.0, 7.862, -0.048], [3.93, 11.792, -0.048], [3.93, 3.931, -0.048], [3.93, 7.862, -0.048], [0.0, 1.965, 1.39], [0.0, 5.896, 1.39], [0.0, 9.827, 1.39], [3.93, 1.965, 1.39], [3.93, 5.896, 1.39], [3.93, 9.827, 1.39], [5.896, 1.965, 2.83], [5.896, 5.896, 2.83], [5.896, 9.827, 2.83], [1.965, 1.965, 2.83], [1.965, 5.896, 2.83], [1.965, 9.827, 2.83], [5.896, 0.0, 4.172], [5.896, 3.931, 4.172], [5.896, 7.862, 4.172], [1.965, 11.792, 4.172], [1.965, 3.931, 4.172], [1.965, 7.862, 4.172], [0.0, 0.0, 5.513], [0.0, 3.931, 5.513], [0.0, 7.862, 5.513], [3.93, 11.792, 5.513], [3.93, 3.931, 5.513], [3.93, 7.862, 5.513], [-0.001, 1.97, 6.959], [-0.001, 5.895, 6.953], [-0.0, 9.821, 6.958], [3.929, 1.965, 6.942], [3.929, 5.895, 6.942], [3.929, 9.826, 6.941], [1.976, 9.817, 8.394], [5.884, 9.817, 8.392], [5.884, 1.973, 8.394], [1.971, 5.896, 8.391], [5.888, 5.898, 8.39], [1.975, 1.973, 8.395], [5.873, 7.853, 9.74], [5.894, -0.002, 9.719], [1.965, 11.79, 9.72], [1.986, 7.852, 9.741], [5.872, 3.939, 9.741], [1.986, 3.938, 9.743], [-0.0, 7.864, 11.045], [-0.001, 3.942, 11.046], [0.0, 11.792, 11.06], [3.931, 11.796, 11.06], [3.931, 7.831, 11.136], [3.931, 3.975, 11.139], [0.001, 5.903, 12.533], [0.002, 9.825, 12.59], [0.002, 1.967, 12.592], [3.933, 9.843, 12.613], [3.934, 1.954, 12.619], [3.932, 5.905, 12.807], [1.965, 3.909, 14.075], [5.906, 3.914, 14.08], [5.902, 11.797, 14.084], [1.972, 11.797, 14.085], [5.9, 7.913, 14.106], [1.974, 7.915, 14.106], [0.004, 1.98, 15.632], [3.935, 1.986, 15.654], [0.007, 5.928, 15.61], [0.006, 9.875, 15.672], [3.934, 9.889, 15.69], [3.935, 4.009, 16.771], [3.937, 7.834, 16.769], [0.007, 3.897, 16.919], [3.934, 0.054, 16.922], [0.003, 0.048, 16.948], [0.004, 7.939, 16.952], [1.99, 1.982, 18.083], [5.88, 1.982, 18.083], [1.994, 5.942, 18.018], [5.878, 5.94, 18.017], [1.999, 9.855, 18.076], [5.87, 9.855, 18.075], [3.936, 3.953, 19.252], [0.005, 3.963, 19.282], [3.938, 11.732, 19.341], [0.007, 11.712, 19.34], [3.936, 7.976, 19.255], [0.005, 7.998, 19.301], [3.932, 5.969, 20.448], [0.001, 5.976, 20.457], [3.931, 1.967, 20.491], [-0.0, 1.955, 20.486], [1.976, 7.976, 21.627], [5.89, 7.976, 21.627], [1.97, 11.768, 21.664], [5.897, 11.769, 21.664], [1.967, 3.975, 21.699], [5.898, 3.975, 21.699], [3.932, 9.871, 22.894], [0.002, 9.868, 22.889], [3.936, 5.885, 22.86], [0.006, 5.889, 22.862], [3.934, 2.077, 22.887], [0.004, 2.07, 22.882], [3.929, 0.064, 24.098], [-0.002, 0.061, 24.097], [3.927, 7.886, 24.087], [-0.003, 7.887, 24.086], [1.964, 2.068, 25.233], [5.896, 2.068, 25.233], [1.965, 5.879, 25.222], [5.896, 5.879, 25.221], [1.964, 9.87, 25.329], [5.894, 9.87, 25.329]]}, "structure_relaxed_in_r2scan": {"lattice_angstrom": [[7.861, 0.0, 0.0], [0.0, 11.792, 0.0], [-1.965, -5.843, 42.072]], "species": ["Si", "Si", "Si", "Si", "Si", "Si", "Si", "Si", "Si", "Si", "Yb", "Yb", "Yb", "Yb", "Yb", "Yb", "P", "P", "P", "P", "P", "P", "Ga", "Ga", "Ga", "Ga", "Ga", "Ga", "As", "As", "As", "As", "As", "As", "Ga", "Ga", "Ga", "Ga", "Ga", "Ga", "P", "P", "P", "P", "P", "P", "Ga", "Ga", "Ga", "Ga", "Ga", "Ga", "As", "As", "As", "As", "As", "As", "Ga", "Ga", "Ga", "Ga", "Ga", "Ga", "P", "P", "P", "P", "P", "P", "Ga", "Ga", "Ga", "Ga", "Ga", "Ga", "As", "As", "As", "As", "As", "As", "Ga", "Ga", "Ga", "Ga", "Ga", "Ga", "P", "P", "P", "P", "P", "P", "Ga", "Ga", "Ga", "Ga", "Ga", "Ga", "As", "As", "As", "As", "As", "As", "Ga", "Ga", "Ga", "Ga", "Ga", "Ga", "P", "P", "P", "P", "P", "P", "Ga", "Ga", "Ga", "Ga", "Ga", "Ga", "As", "As", "As", "As", "As", "As", "Yb", "Yb", "Yb", "Yb", "Yb", "Yb", "Si", "Si", "As", "Si", "Si", "Si", "Si", "Si", "Si", "Si", "Si", "Yb", "Yb", "Yb", "Yb", "Yb", "Yb", "Si", "Si", "Si", "Si", "Si", "Si", "Si", "Si", "Si", "Si", "Yb", "Yb", "Yb", "Yb", "Yb", "Yb", "Si", "Si", "Si", "Si", "Si", "Si", "Si", "Si", "Si", "Si", "Yb", "Yb", "Yb", "Yb", "Yb", "Yb"], "cartesian_positions_angstrom": [[1.967, 9.828, -16.294], [5.897, 9.827, -16.295], [5.897, 2.149, -15.973], [1.967, 2.146, -15.978], [5.897, 5.713, -15.974], [1.967, 5.715, -15.977], [5.897, 7.86, -14.976], [5.898, 0.002, -14.973], [1.968, 0.001, -14.976], [1.967, 7.86, -14.975], [0.003, 1.98, -13.747], [3.931, 1.98, -13.747], [0.002, 5.882, -13.746], [3.932, 5.882, -13.746], [0.001, 9.826, -13.869], [3.932, 9.827, -13.869], [5.896, -0.028, -12.676], [1.966, -0.028, -12.678], [1.966, 7.89, -12.677], [5.897, 7.889, -12.678], [1.966, 3.931, -12.656], [5.896, 3.93, -12.656], [3.931, 3.93, -11.205], [0.001, 3.93, -11.205], [3.931, 0.002, -11.211], [0.001, 0.002, -11.211], [0.0, 7.86, -11.21], [3.932, 7.86, -11.21], [3.931, 9.827, -9.77], [0.001, 9.827, -9.77], [0.0, 5.898, -9.759], [3.931, 1.963, -9.759], [3.931, 5.898, -9.759], [0.001, 1.963, -9.759], [5.896, 9.827, -8.306], [1.966, 9.826, -8.306], [5.896, 5.903, -8.311], [5.896, 1.958, -8.311], [1.966, 1.958, -8.311], [1.966, 5.903, -8.312], [5.896, -0.002, -6.963], [5.896, 3.93, -6.97], [5.896, 7.863, -6.963], [1.965, 11.79, -6.963], [1.965, 3.931, -6.97], [1.965, 7.863, -6.963], [0.0, 0.0, -5.61], [0.0, 3.931, -5.61], [0.0, 7.862, -5.61], [3.93, 11.792, -5.61], [3.93, 3.931, -5.61], [3.93, 7.862, -5.61], [0.0, 1.965, -4.171], [0.0, 5.896, -4.171], [0.0, 9.827, -4.171], [3.93, 1.965, -4.171], [3.93, 5.896, -4.171], [3.93, 9.827, -4.171], [5.896, 1.965, -2.731], [5.896, 5.896, -2.731], [5.896, 9.827, -2.731], [1.965, 1.965, -2.731], [1.965, 5.896, -2.731], [1.965, 9.827, -2.731], [5.896, 0.0, -1.39], [5.896, 3.931, -1.39], [5.896, 7.862, -1.39], [1.965, 11.792, -1.39], [1.965, 3.931, -1.39], [1.965, 7.862, -1.39], [0.0, 0.0, -0.048], [0.0, 3.931, -0.048], [0.0, 7.862, -0.048], [3.93, 11.792, -0.048], [3.93, 3.931, -0.048], [3.93, 7.862, -0.048], [0.0, 1.965, 1.39], [0.0, 5.896, 1.39], [0.0, 9.827, 1.39], [3.93, 1.965, 1.39], [3.93, 5.896, 1.39], [3.93, 9.827, 1.39], [5.896, 1.965, 2.83], [5.896, 5.896, 2.83], [5.896, 9.827, 2.83], [1.965, 1.965, 2.83], [1.965, 5.896, 2.83], [1.965, 9.827, 2.83], [5.896, 0.0, 4.172], [5.896, 3.931, 4.172], [5.896, 7.862, 4.172], [1.965, 11.792, 4.172], [1.965, 3.931, 4.172], [1.965, 7.862, 4.172], [0.0, 0.0, 5.513], [0.0, 3.931, 5.513], [0.0, 7.862, 5.513], [3.93, 11.792, 5.513], [3.93, 3.931, 5.513], [3.93, 7.862, 5.513], [0.0, 1.969, 6.987], [0.0, 5.892, 6.982], [0.0, 9.822, 6.984], [3.93, 1.964, 6.966], [3.93, 5.892, 6.97], [3.93, 9.827, 6.962], [1.981, 9.81, 8.441], [5.88, 9.81, 8.44], [5.881, 1.967, 8.446], [1.974, 5.888, 8.447], [5.887, 5.888, 8.447], [1.98, 1.967, 8.446], [5.868, 7.851, 9.802], [5.889, -0.009, 9.786], [1.972, 11.783, 9.786], [1.993, 7.85, 9.802], [5.868, 3.924, 9.817], [1.993, 3.923, 9.817], [0.0, 7.841, 11.121], [-0.0, 3.951, 11.139], [0.0, 11.779, 11.142], [3.93, 11.779, 11.157], [3.931, 7.802, 11.229], [3.931, 3.986, 11.249], [0.001, 5.903, 12.646], [0.001, 9.819, 12.707], [0.001, 1.941, 12.724], [3.932, 9.826, 12.759], [3.932, 1.935, 12.785], [3.931, 5.899, 12.913], [1.943, 3.919, 14.155], [5.922, 3.92, 14.156], [5.903, 11.784, 14.205], [1.962, 11.784, 14.206], [5.908, 7.925, 14.188], [1.958, 7.926, 14.188], [0.003, 2.016, 15.591], [3.933, 2.043, 15.622], [0.003, 5.918, 15.663], [0.003, 9.861, 15.628], [3.933, 9.873, 15.625], [3.933, 4.078, 16.719], [3.933, 7.802, 16.703], [0.003, 3.895, 16.915], [3.933, 0.065, 16.854], [0.002, 0.049, 16.89], [0.003, 7.972, 16.976], [1.982, 1.984, 17.997], [5.884, 1.984, 17.997], [1.954, 5.971, 18.007], [5.911, 5.971, 18.006], [2.007, 9.873, 17.901], [5.859, 9.873, 17.901], [3.933, 3.972, 19.11], [0.002, 3.986, 19.214], [3.933, 11.696, 19.25], [0.002, 11.635, 19.268], [3.933, 8.03, 19.149], [0.002, 8.132, 19.304], [3.932, 5.988, 20.306], [0.002, 6.02, 20.354], [3.932, 1.977, 20.341], [0.002, 1.938, 20.338], [1.986, 7.871, 21.498], [5.878, 7.872, 21.498], [1.973, 11.886, 21.509], [5.891, 11.886, 21.509], [1.97, 3.986, 21.425], [5.894, 3.986, 21.425], [3.932, 9.885, 22.439], [0.002, 9.878, 22.42], [3.932, 5.784, 22.688], [0.002, 5.776, 22.718], [3.932, 2.197, 22.711], [0.002, 2.187, 22.702], [3.932, 0.058, 23.75], [0.002, 0.052, 23.746], [3.932, 7.913, 23.752], [0.002, 7.914, 23.747], [1.965, 1.941, 24.922], [5.898, 1.941, 24.922], [1.969, 6.026, 24.921], [5.895, 6.026, 24.921], [1.966, 9.879, 24.788], [5.898, 9.879, 24.788]]}}, {"contact_face": "(11-20)", "contact_strains_percent": [2.2, -4.5], "area_angstrom2": 92.7, "formula": "As30Ga54P30Si40Yb30", "electron_barrier_eV": 0.53, "hole_barrier_eV": 1.27, "interface_energy_J_per_m2": -0.19, "rough_electron_barriers_at_the_semiconductors_upper_and_lower_faces_from_the_field_in_its_middle_eV": [0.72, 0.35], "k_mesh": [4, 2, 1], "largest_force_eV_per_angstrom": 0.122, "relaxation_settled": false, "thickest_mixed_layer_angstrom": 0.0, "contact_atoms": 70, "contact_atoms_over_3.6_angstrom_from_the_semiconductors": 50, "structure_from_the_learned_potential": {"lattice_angstrom": [[0.0, 7.861, 0.0], [-11.791, 0.0, 0.0], [2.023, -1.956, 42.484]], "species": ["Si", "Si", "Si", "Si", "Si", "Si", "Si", "Si", "Si", "Si", "Yb", "Yb", "Yb", "Yb", "Yb", "Yb", "P", "P", "P", "P", "P", "P", "Ga", "Ga", "Ga", "Ga", "Ga", "Ga", "As", "As", "As", "As", "As", "As", "Ga", "Ga", "Ga", "Ga", "Ga", "Ga", "P", "P", "P", "P", "P", "P", "Ga", "Ga", "Ga", "Ga", "Ga", "Ga", "As", "As", "As", "As", "As", "As", "Ga", "Ga", "Ga", "Ga", "Ga", "Ga", "P", "P", "P", "P", "P", "P", "Ga", "Ga", "Ga", "Ga", "Ga", "Ga", "As", "As", "As", "As", "As", "As", "Ga", "Ga", "Ga", "Ga", "Ga", "Ga", "P", "P", "P", "P", "P", "P", "Ga", "Ga", "Ga", "Ga", "Ga", "Ga", "As", "As", "As", "As", "As", "As", "Ga", "Ga", "Ga", "Ga", "Ga", "Ga", "P", "P", "P", "P", "P", "P", "Ga", "Ga", "Ga", "Ga", "Ga", "Ga", "As", "As", "As", "As", "As", "As", "Yb", "Yb", "Yb", "Yb", "Yb", "Yb", "Si", "Si", "Si", "Si", "Si", "Si", "Si", "Si", "Si", "Si", "Yb", "Yb", "Yb", "Yb", "Yb", "Yb", "Si", "Si", "Si", "Si", "Si", "Si", "Si", "Si", "Si", "Si", "Yb", "Yb", "Yb", "Yb", "Yb", "Yb", "Si", "Si", "Si", "Si", "Si", "Si", "Si", "Si", "Si", "Si", "Yb", "Yb", "Yb", "Yb", "Yb", "Yb"], "cartesian_positions_angstrom": [[-7.86, 3.929, -16.275], [-7.86, 7.86, -16.275], [-0.056, 7.86, -16.223], [-0.056, 3.929, -16.223], [-3.878, 7.857, -16.242], [-3.878, 3.926, -16.242], [-9.832, 7.86, -15.085], [-9.832, 3.929, -15.085], [-5.885, 7.863, -15.096], [-5.885, 3.932, -15.096], [-0.072, 5.896, -13.857], [-3.851, 1.964, -13.868], [-3.851, 5.895, -13.868], [-0.072, 1.966, -13.857], [-7.853, 1.964, -13.81], [-7.853, 5.895, -13.81], [-1.965, 3.932, -12.707], [-1.965, 7.862, -12.707], [-5.863, 7.86, -12.663], [-5.863, 3.93, -12.663], [-9.85, 3.932, -12.662], [-9.85, 0.002, -12.662], [-7.853, 3.928, -11.184], [-7.853, 7.858, -11.184], [-0.109, 7.86, -11.176], [-0.109, 3.93, -11.176], [-3.824, 7.86, -11.177], [-3.824, 3.929, -11.177], [-7.862, 5.893, -9.764], [-7.862, 1.962, -9.764], [-11.793, 5.895, -9.758], [-3.929, 1.964, -9.759], [-11.793, 1.964, -9.758], [-3.93, 5.894, -9.759], [-9.834, 5.894, -8.299], [-5.889, 1.964, -8.299], [-5.889, 5.894, -8.299], [-9.834, 1.963, -8.299], [-1.966, 1.964, -8.29], [-1.966, 5.895, -8.29], [-9.824, 7.858, -6.974], [-9.824, 3.928, -6.974], [-5.897, 7.859, -6.974], [-5.897, 3.928, -6.974], [-1.965, 7.86, -6.967], [-1.965, 3.929, -6.967], [-7.861, 7.862, -5.61], [-7.861, 3.931, -5.61], [-3.93, 7.862, -5.61], [-3.93, 3.931, -5.61], [0.0, 0.0, -5.61], [0.0, 3.931, -5.61], [-7.861, 1.965, -4.171], [-7.861, 5.896, -4.171], [-3.93, 1.965, -4.171], [-3.93, 5.896, -4.171], [-11.791, 1.965, -4.171], [-11.791, 5.896, -4.171], [-9.826, 1.965, -2.731], [-9.826, 5.896, -2.731], [-5.896, 1.965, -2.731], [-5.896, 5.896, -2.731], [-1.965, 1.965, -2.731], [-1.965, 5.896, -2.731], [-9.826, 7.862, -1.39], [-9.826, 3.931, -1.39], [-5.896, 7.862, -1.39], [-5.896, 3.931, -1.39], [-1.965, 7.862, -1.39], [-1.965, 3.931, -1.39], [-7.861, 7.862, -0.048], [-7.861, 3.931, -0.048], [-3.93, 7.862, -0.048], [-3.93, 3.931, -0.048], [0.0, 0.0, -0.048], [0.0, 3.931, -0.048], [-7.861, 1.965, 1.39], [-7.861, 5.896, 1.39], [-3.93, 1.965, 1.39], [-3.93, 5.896, 1.39], [-11.791, 1.965, 1.39], [-11.791, 5.896, 1.39], [-9.826, 1.965, 2.83], [-9.826, 5.896, 2.83], [-5.896, 1.965, 2.83], [-5.896, 5.896, 2.83], [-1.965, 1.965, 2.83], [-1.965, 5.896, 2.83], [-9.826, 7.862, 4.172], [-9.826, 3.931, 4.172], [-5.896, 7.862, 4.172], [-5.896, 3.931, 4.172], [-1.965, 7.862, 4.172], [-1.965, 3.931, 4.172], [-7.861, 7.862, 5.513], [-7.861, 3.931, 5.513], [-3.93, 7.862, 5.513], [-3.93, 3.931, 5.513], [0.0, 0.0, 5.513], [0.0, 3.931, 5.513], [-7.843, 1.964, 6.955], [-7.843, 5.895, 6.954], [-3.932, 1.965, 6.95], [-3.932, 5.895, 6.95], [-11.812, 1.965, 6.953], [-11.812, 5.896, 6.953], [-9.829, 1.965, 8.355], [-9.829, 5.896, 8.355], [-1.986, 1.966, 8.409], [-1.986, 5.897, 8.409], [-5.876, 5.896, 8.41], [-5.876, 1.965, 8.41], [-2.005, 3.931, 9.759], [-2.004, 7.861, 9.759], [-9.832, 3.93, 9.687], [-9.832, 7.861, 9.687], [-5.855, 7.86, 9.761], [-5.855, 3.93, 9.76], [-7.867, 0.004, 11.017], [-7.867, 3.935, 11.017], [0.0, 0.004, 11.029], [0.0, 3.935, 11.029], [-3.925, 0.004, 11.19], [-3.925, 3.935, 11.19], [-7.863, 1.968, 12.56], [-7.863, 5.899, 12.56], [0.004, 5.9, 12.571], [0.004, 1.969, 12.571], [-3.92, 1.968, 12.772], [-3.92, 5.899, 12.772], [-9.81, 3.932, 13.981], [-9.81, 7.862, 13.981], [-5.92, 7.864, 14.002], [-5.92, 3.933, 14.002], [-1.916, 7.864, 14.042], [-1.916, 3.933, 14.042], [-7.843, 1.972, 15.468], [-7.843, 5.902, 15.468], [0.072, 5.901, 15.495], [-11.719, 1.97, 15.495], [-5.803, 1.969, 16.558], [-5.803, 5.899, 16.558], [-1.986, 5.902, 16.562], [-1.986, 1.971, 16.562], [-9.77, 1.972, 16.728], [-9.77, 5.903, 16.728], [-3.874, 7.866, 17.736], [-3.874, 3.936, 17.736], [-7.814, 7.867, 17.838], [-7.814, 3.936, 17.838], [-11.766, 7.867, 17.836], [-11.766, 3.937, 17.836], [-5.858, 1.971, 18.997], [-5.858, 5.902, 18.997], [-9.887, 1.97, 19.114], [-9.887, 5.901, 19.114], [-1.841, 1.968, 18.998], [-1.841, 5.898, 18.998], [-3.846, 1.974, 20.179], [-3.846, 5.904, 20.179], [-7.844, 1.973, 20.24], [-7.844, 5.904, 20.24], [-9.819, 7.869, 21.419], [-9.819, 3.938, 21.419], [-1.828, 7.867, 21.35], [-1.828, 3.936, 21.35], [-5.833, 7.869, 21.438], [-5.833, 3.938, 21.438], [-11.729, 1.971, 22.617], [-11.729, 5.902, 22.617], [-3.918, 1.971, 22.592], [-3.918, 5.902, 22.592], [-7.73, 1.97, 22.639], [-7.73, 5.9, 22.639], [-9.752, 1.975, 23.835], [-9.752, 5.906, 23.835], [-1.92, 1.973, 23.814], [-1.92, 5.904, 23.814], [-3.926, 7.87, 24.957], [-3.926, 3.939, 24.957], [-7.748, 7.869, 24.984], [-7.748, 3.938, 24.984], [-11.733, 7.87, 25.062], [-11.733, 3.939, 25.062]]}, "structure_relaxed_in_r2scan": {"lattice_angstrom": [[0.0, 7.861, 0.0], [-11.791, 0.0, 0.0], [2.025, -1.96, 41.749]], "species": ["Si", "Si", "Si", "Si", "Si", "Si", "Si", "Si", "Si", "Si", "Yb", "Yb", "Yb", "Yb", "Yb", "Yb", "P", "P", "P", "P", "P", "P", "Ga", "Ga", "Ga", "Ga", "Ga", "Ga", "As", "As", "As", "As", "As", "As", "Ga", "Ga", "Ga", "Ga", "Ga", "Ga", "P", "P", "P", "P", "P", "P", "Ga", "Ga", "Ga", "Ga", "Ga", "Ga", "As", "As", "As", "As", "As", "As", "Ga", "Ga", "Ga", "Ga", "Ga", "Ga", "P", "P", "P", "P", "P", "P", "Ga", "Ga", "Ga", "Ga", "Ga", "Ga", "As", "As", "As", "As", "As", "As", "Ga", "Ga", "Ga", "Ga", "Ga", "Ga", "P", "P", "P", "P", "P", "P", "Ga", "Ga", "Ga", "Ga", "Ga", "Ga", "As", "As", "As", "As", "As", "As", "Ga", "Ga", "Ga", "Ga", "Ga", "Ga", "P", "P", "P", "P", "P", "P", "Ga", "Ga", "Ga", "Ga", "Ga", "Ga", "As", "As", "As", "As", "As", "As", "Yb", "Yb", "Yb", "Yb", "Yb", "Yb", "Si", "Si", "Si", "Si", "Si", "Si", "Si", "Si", "Si", "Si", "Yb", "Yb", "Yb", "Yb", "Yb", "Yb", "Si", "Si", "Si", "Si", "Si", "Si", "Si", "Si", "Si", "Si", "Yb", "Yb", "Yb", "Yb", "Yb", "Yb", "Si", "Si", "Si", "Si", "Si", "Si", "Si", "Si", "Si", "Si", "Yb", "Yb", "Yb", "Yb", "Yb", "Yb"], "cartesian_positions_angstrom": [[-7.858, 3.93, -16.286], [-7.858, 7.861, -16.286], [-0.179, 7.861, -15.93], [-0.179, 3.93, -15.93], [-3.751, 7.861, -15.942], [-3.751, 3.93, -15.942], [-9.82, 7.859, -14.964], [-9.82, 3.929, -14.964], [-5.897, 7.86, -14.966], [-5.897, 3.93, -14.966], [0.002, 5.895, -13.742], [-3.926, 1.964, -13.749], [-3.926, 5.895, -13.749], [0.002, 1.964, -13.742], [-7.858, 1.964, -13.852], [-7.858, 5.895, -13.852], [-1.965, 3.93, -12.746], [-1.965, 7.86, -12.746], [-5.866, 7.86, -12.638], [-5.866, 3.929, -12.638], [-9.854, 3.93, -12.636], [-9.854, -0.001, -12.636], [-7.859, 3.93, -11.236], [-7.859, 7.861, -11.236], [-0.144, 7.861, -11.199], [-0.144, 3.93, -11.199], [-3.787, 7.861, -11.2], [-3.787, 3.93, -11.2], [-7.86, 5.895, -9.781], [-7.86, 1.965, -9.781], [-11.795, 5.896, -9.762], [-3.927, 1.965, -9.762], [-11.795, 1.965, -9.762], [-3.927, 5.896, -9.762], [-9.825, 5.896, -8.318], [-5.896, 1.965, -8.317], [-5.896, 5.896, -8.317], [-9.825, 1.965, -8.318], [-1.966, 1.965, -8.301], [-1.966, 5.896, -8.301], [-9.825, 7.861, -6.97], [-9.825, 3.93, -6.97], [-5.897, 7.861, -6.97], [-5.897, 3.93, -6.97], [-1.965, 7.861, -6.959], [-1.965, 3.931, -6.959], [-7.861, 7.862, -5.61], [-7.861, 3.931, -5.61], [-3.93, 7.862, -5.61], [-3.93, 3.931, -5.61], [0.0, 0.0, -5.61], [0.0, 3.931, -5.61], [-7.861, 1.965, -4.171], [-7.861, 5.896, -4.171], [-3.93, 1.965, -4.171], [-3.93, 5.896, -4.171], [-11.791, 1.965, -4.171], [-11.791, 5.896, -4.171], [-9.826, 1.965, -2.731], [-9.826, 5.896, -2.731], [-5.896, 1.965, -2.731], [-5.896, 5.896, -2.731], [-1.965, 1.965, -2.731], [-1.965, 5.896, -2.731], [-9.826, 7.862, -1.39], [-9.826, 3.931, -1.39], [-5.896, 7.862, -1.39], [-5.896, 3.931, -1.39], [-1.965, 7.862, -1.39], [-1.965, 3.931, -1.39], [-7.861, 7.862, -0.048], [-7.861, 3.931, -0.048], [-3.93, 7.862, -0.048], [-3.93, 3.931, -0.048], [0.0, 0.0, -0.048], [0.0, 3.931, -0.048], [-7.861, 1.965, 1.39], [-7.861, 5.896, 1.39], [-3.93, 1.965, 1.39], [-3.93, 5.896, 1.39], [-11.791, 1.965, 1.39], [-11.791, 5.896, 1.39], [-9.826, 1.965, 2.83], [-9.826, 5.896, 2.83], [-5.896, 1.965, 2.83], [-5.896, 5.896, 2.83], [-1.965, 1.965, 2.83], [-1.965, 5.896, 2.83], [-9.826, 7.862, 4.172], [-9.826, 3.931, 4.172], [-5.896, 7.862, 4.172], [-5.896, 3.931, 4.172], [-1.965, 7.862, 4.172], [-1.965, 3.931, 4.172], [-7.861, 7.862, 5.513], [-7.861, 3.931, 5.513], [-3.93, 7.862, 5.513], [-3.93, 3.931, 5.513], [0.0, 0.0, 5.513], [0.0, 3.931, 5.513], [-7.848, 1.966, 6.987], [-7.848, 5.896, 6.987], [-3.928, 1.966, 6.983], [-3.928, 5.896, 6.983], [-11.807, 1.966, 6.983], [-11.807, 5.896, 6.983], [-9.832, 1.966, 8.427], [-9.832, 5.897, 8.427], [-1.976, 1.966, 8.47], [-1.976, 5.897, 8.47], [-5.88, 5.897, 8.466], [-5.88, 1.966, 8.466], [-1.991, 3.932, 9.845], [-1.991, 7.863, 9.845], [-9.834, 3.932, 9.792], [-9.834, 7.863, 9.792], [-5.86, 7.863, 9.832], [-5.86, 3.932, 9.832], [-7.858, 0.001, 11.127], [-7.858, 3.932, 11.127], [-0.0, 0.002, 11.162], [-0.0, 3.933, 11.162], [-3.929, 0.002, 11.284], [-3.929, 3.932, 11.284], [-7.881, 1.967, 12.7], [-7.881, 5.898, 12.7], [0.039, 5.899, 12.765], [0.039, 1.968, 12.765], [-3.92, 1.967, 12.866], [-3.92, 5.898, 12.866], [-9.781, 3.933, 14.132], [-9.781, 7.864, 14.132], [-5.936, 7.864, 14.066], [-5.936, 3.933, 14.066], [-1.914, 7.864, 14.112], [-1.914, 3.934, 14.112], [-7.781, 1.968, 15.425], [-7.781, 5.899, 15.425], [0.022, 5.898, 15.392], [-11.769, 1.967, 15.392], [-5.718, 1.968, 16.484], [-5.718, 5.899, 16.484], [-2.049, 5.9, 16.487], [-2.049, 1.969, 16.487], [-9.777, 1.968, 16.634], [-9.777, 5.899, 16.634], [-3.852, 7.865, 17.763], [-3.852, 3.934, 17.763], [-7.84, 7.865, 17.723], [-7.84, 3.934, 17.723], [-11.765, 7.865, 17.616], [-11.765, 3.934, 17.616], [-5.853, 1.97, 18.838], [-5.853, 5.9, 18.838], [-9.982, 1.969, 19.012], [-9.982, 5.9, 19.012], [-1.76, 1.969, 18.879], [-1.76, 5.9, 18.879], [-3.831, 1.969, 20.037], [-3.831, 5.9, 20.037], [-7.864, 1.969, 20.055], [-7.864, 5.9, 20.055], [-9.706, 7.866, 21.239], [-9.706, 3.935, 21.239], [-1.941, 7.866, 21.179], [-1.941, 3.935, 21.179], [-5.832, 7.866, 21.116], [-5.832, 3.935, 21.116], [-11.721, 1.97, 22.123], [-11.721, 5.9, 22.123], [-4.03, 1.97, 22.403], [-4.03, 5.9, 22.403], [-7.621, 1.97, 22.416], [-7.621, 5.9, 22.416], [-9.761, 1.97, 23.456], [-9.761, 5.9, 23.456], [-1.895, 1.969, 23.441], [-1.895, 5.9, 23.441], [-3.781, 7.866, 24.616], [-3.781, 3.935, 24.616], [-7.883, 7.866, 24.627], [-7.883, 3.935, 24.627], [-11.73, 7.866, 24.498], [-11.73, 3.935, 24.498]]}}, {"contact_face": "(11-21)", "contact_strains_percent": [5.0, -3.6], "area_angstrom2": 61.8, "formula": "As21Ga36P20Si20Yb16", "electron_barrier_eV": 0.85, "hole_barrier_eV": 0.96, "interface_energy_J_per_m2": -0.1, "rough_electron_barriers_at_the_semiconductors_upper_and_lower_faces_from_the_field_in_its_middle_eV": [0.62, 1.07], "k_mesh": [4, 4, 1], "largest_force_eV_per_angstrom": 0.131, "relaxation_settled": true, "thickest_mixed_layer_angstrom": 1.1, "contact_atoms": 36, "contact_atoms_over_3.6_angstrom_from_the_semiconductors": 23, "structure_from_the_learned_potential": {"lattice_angstrom": [[7.861, 0.0, 0.0], [0.0, 7.861, 0.0], [3.58, 2.501, 40.175]], "species": ["Si", "Si", "Si", "Yb", "Yb", "Yb", "Si", "Si", "Si", "As", "Yb", "Yb", "Yb", "Si", "P", "P", "P", "P", "Ga", "Ga", "Ga", "Ga", "As", "As", "As", "As", "Ga", "Ga", "Ga", "Ga", "P", "P", "P", "P", "Ga", "Ga", "Ga", "Ga", "As", "As", "As", "As", "Ga", "Ga", "Ga", "Ga", "P", "P", "P", "P", "Ga", "Ga", "Ga", "Ga", "As", "As", "As", "As", "Ga", "Ga", "Ga", "Ga", "P", "P", "P", "P", "Ga", "Ga", "Ga", "Ga", "As", "As", "As", "As", "Ga", "Ga", "Ga", "Ga", "P", "P", "P", "P", "Ga", "Ga", "Ga", "Ga", "As", "As", "As", "As", "Yb", "Yb", "Yb", "Yb", "Si", "Si", "Si", "Si", "Si", "Yb", "Yb", "Yb", "Si", "Si", "Si", "Si", "Si", "Si", "Yb", "Yb", "Yb", "Si", "Si"], "cartesian_positions_angstrom": [[7.006, 4.913, -17.795], [1.629, 2.251, -17.834], [4.417, 7.475, -17.786], [3.903, 4.415, -17.428], [1.25, 7.107, -17.356], [6.548, 1.845, -17.111], [3.381, 1.304, -16.676], [0.988, 4.193, -16.591], [6.089, 6.574, -16.446], [4.416, 2.69, -15.092], [1.457, 2.058, -14.443], [3.918, 5.848, -13.889], [-0.006, 5.799, -13.844], [6.269, 1.961, -13.776], [1.934, 7.778, -12.684], [5.87, 0.019, -12.608], [5.951, 3.884, -12.533], [1.971, 4.012, -12.514], [3.849, 0.04, -11.233], [0.034, 0.014, -11.217], [3.899, 3.884, -11.157], [0.076, 3.925, -11.109], [3.96, 5.911, -9.774], [0.008, 1.942, -9.729], [3.917, 1.941, -9.726], [7.836, 5.924, -9.73], [1.976, 5.903, -8.338], [5.897, 1.951, -8.306], [5.887, 5.909, -8.294], [1.959, 1.955, -8.285], [5.893, 0.002, -6.941], [5.893, 3.926, -6.962], [1.97, 7.85, -6.952], [1.966, 3.937, -6.965], [0.0, 0.0, -5.61], [7.861, 3.931, -5.61], [3.93, 7.862, -5.61], [3.93, 3.931, -5.61], [0.0, 1.965, -4.171], [0.0, 5.896, -4.171], [3.93, 1.965, -4.171], [3.93, 5.896, -4.171], [5.896, 1.965, -2.731], [5.896, 5.896, -2.731], [1.965, 1.965, -2.731], [1.965, 5.896, -2.731], [5.896, 0.0, -1.39], [5.896, 3.931, -1.39], [1.965, 7.862, -1.39], [1.965, 3.931, -1.39], [0.0, 0.0, -0.048], [7.861, 3.931, -0.048], [3.93, 7.862, -0.048], [3.93, 3.931, -0.048], [0.0, 1.965, 1.39], [0.0, 5.896, 1.39], [3.93, 1.965, 1.39], [3.93, 5.896, 1.39], [5.896, 1.965, 2.83], [5.896, 5.896, 2.83], [1.965, 1.965, 2.83], [1.965, 5.896, 2.83], [5.896, 0.0, 4.172], [5.896, 3.931, 4.172], [1.965, 7.862, 4.172], [1.965, 3.931, 4.172], [0.0, 0.0, 5.513], [7.861, 3.931, 5.513], [3.93, 7.862, 5.513], [3.93, 3.931, 5.513], [-0.01, 1.964, 6.952], [-0.013, 5.897, 6.958], [3.941, 1.964, 6.966], [3.939, 5.894, 6.96], [1.962, 5.887, 8.363], [1.956, 1.975, 8.363], [5.895, 5.891, 8.411], [5.907, 1.969, 8.411], [1.95, 7.858, 9.7], [1.943, 3.934, 9.715], [5.921, 3.932, 9.772], [5.912, 7.857, 9.773], [3.904, 3.848, 11.024], [3.89, 0.115, 11.025], [0.05, 7.821, 11.096], [0.04, 3.94, 11.131], [3.898, 5.874, 12.561], [3.883, 2.007, 12.618], [0.023, 1.942, 12.676], [0.061, 5.87, 12.702], [5.888, 7.813, 13.578], [5.937, 3.854, 13.869], [1.993, 0.038, 13.872], [1.85, 3.811, 14.183], [3.828, 5.742, 15.054], [4.471, 1.608, 15.656], [4.985, 7.182, 16.461], [7.626, 4.41, 16.531], [2.254, 1.622, 16.635], [7.114, 1.446, 17.304], [4.584, 4.017, 17.336], [1.955, 6.512, 17.401], [6.705, 6.181, 17.733], [1.506, 3.531, 17.822], [4.079, 0.91, 17.997], [7.787, 7.22, 19.535], [2.798, 4.366, 19.696], [4.907, 2.332, 19.793], [2.028, 1.481, 20.113], [7.355, 4.166, 20.09], [4.733, 6.774, 20.15], [6.832, 1.177, 20.564], [1.698, 6.219, 20.641]]}, "structure_relaxed_in_r2scan": {"lattice_angstrom": [[7.861, 0.0, 0.0], [0.0, 7.861, 0.0], [3.756, 2.668, 39.098]], "species": ["Si", "Si", "Si", "Yb", "Yb", "Yb", "Si", "Si", "Si", "As", "Yb", "Yb", "Yb", "Si", "P", "P", "P", "P", "Ga", "Ga", "Ga", "Ga", "As", "As", "As", "As", "Ga", "Ga", "Ga", "Ga", "P", "P", "P", "P", "Ga", "Ga", "Ga", "Ga", "As", "As", "As", "As", "Ga", "Ga", "Ga", "Ga", "P", "P", "P", "P", "Ga", "Ga", "Ga", "Ga", "As", "As", "As", "As", "Ga", "Ga", "Ga", "Ga", "P", "P", "P", "P", "Ga", "Ga", "Ga", "Ga", "As", "As", "As", "As", "Ga", "Ga", "Ga", "Ga", "P", "P", "P", "P", "Ga", "Ga", "Ga", "Ga", "As", "As", "As", "As", "Yb", "Yb", "Yb", "Yb", "Si", "Si", "Si", "Si", "Si", "Yb", "Yb", "Yb", "Si", "Si", "Si", "Si", "Si", "Si", "Yb", "Yb", "Yb", "Si", "Si"], "cartesian_positions_angstrom": [[6.976, 4.905, -17.34], [1.504, 2.206, -17.379], [4.193, 7.243, -17.259], [3.85, 4.4, -17.146], [1.272, 7.087, -16.904], [6.493, 1.849, -16.856], [3.524, 1.46, -16.624], [1.041, 4.244, -16.253], [6.184, 6.72, -16.162], [4.332, 2.754, -14.842], [1.545, 2.087, -14.297], [3.948, 5.805, -13.809], [-0.028, 5.737, -13.718], [6.302, 1.982, -13.716], [1.928, 7.715, -12.762], [5.876, -0.005, -12.618], [5.967, 3.912, -12.479], [1.962, 4.049, -12.498], [3.854, 0.024, -11.281], [0.038, 0.004, -11.257], [3.906, 3.899, -11.149], [0.082, 3.947, -11.07], [3.943, 5.924, -9.768], [0.022, 1.929, -9.741], [3.909, 1.927, -9.753], [7.85, 5.95, -9.708], [1.981, 5.908, -8.316], [5.896, 1.944, -8.325], [5.881, 5.918, -8.294], [1.968, 1.952, -8.286], [5.892, 0.007, -6.941], [5.892, 3.925, -6.972], [1.971, 7.855, -6.941], [1.966, 3.936, -6.961], [0.0, 0.0, -5.61], [7.861, 3.931, -5.61], [3.93, 7.862, -5.61], [3.93, 3.931, -5.61], [0.0, 1.965, -4.171], [0.0, 5.896, -4.171], [3.93, 1.965, -4.171], [3.93, 5.896, -4.171], [5.896, 1.965, -2.731], [5.896, 5.896, -2.731], [1.965, 1.965, -2.731], [1.965, 5.896, -2.731], [5.896, 0.0, -1.39], [5.896, 3.931, -1.39], [1.965, 7.862, -1.39], [1.965, 3.931, -1.39], [0.0, 0.0, -0.048], [7.861, 3.931, -0.048], [3.93, 7.862, -0.048], [3.93, 3.931, -0.048], [0.0, 1.965, 1.39], [0.0, 5.896, 1.39], [3.93, 1.965, 1.39], [3.93, 5.896, 1.39], [5.896, 1.965, 2.83], [5.896, 5.896, 2.83], [1.965, 1.965, 2.83], [1.965, 5.896, 2.83], [5.896, 0.0, 4.172], [5.896, 3.931, 4.172], [1.965, 7.862, 4.172], [1.965, 3.931, 4.172], [0.0, 0.0, 5.513], [7.861, 3.931, 5.513], [3.93, 7.862, 5.513], [3.93, 3.931, 5.513], [-0.003, 1.965, 6.943], [-0.008, 5.898, 6.954], [3.94, 1.965, 6.969], [3.934, 5.894, 6.969], [1.954, 5.891, 8.391], [1.951, 1.971, 8.381], [5.901, 5.885, 8.417], [5.918, 1.967, 8.408], [1.934, 7.867, 9.725], [1.935, 3.927, 9.736], [5.938, 3.921, 9.766], [5.922, 7.861, 9.76], [3.918, 3.838, 11.011], [3.91, 0.102, 11.013], [0.02, 7.806, 11.142], [0.036, 3.922, 11.174], [3.927, 5.883, 12.461], [3.889, 1.986, 12.616], [-0.006, 1.922, 12.741], [0.052, 5.86, 12.75], [5.856, 7.752, 13.602], [5.882, 3.842, 13.751], [2.017, 0.042, 13.721], [1.888, 3.772, 14.193], [3.768, 5.812, 14.886], [4.586, 1.687, 15.573], [4.801, 7.246, 16.459], [7.518, 4.342, 16.224], [2.361, 1.546, 16.439], [7.237, 1.47, 16.883], [4.605, 4.127, 17.023], [1.918, 6.532, 17.048], [6.89, 6.403, 17.079], [1.584, 3.596, 17.272], [4.448, 1.361, 18.046], [7.706, 7.316, 19.097], [2.596, 4.488, 19.206], [4.611, 3.41, 19.782], [2.043, 1.604, 19.599], [7.445, 4.312, 19.475], [4.789, 6.772, 19.507], [6.641, 1.448, 19.787], [1.795, 6.479, 19.996]]}}], "notes_on_the_results": {"notes": ["in cells 1, 2 and 3 the two interfaces together are rich in the semiconductor's anions, as the search could choose among a face's endings and add atoms; a real contact with fewer to draw on could have another barrier", "the relaxation of cells 1 and 2 stopped before it had settled, so those values aren't a fully relaxed interface's", "in cell 3 part of the thin contact has sheared or left its crystal's sites, and the interface energy includes what that gained", "in 1 of its 3 cells the two crystals have mixed, so the interface isn't abrupt: the barrier there is that of the mixed layer found, and not of the contact's own crystal and face, and the interface energy includes the heat of that reaction, as far as this thin cell and short search let it go", "the search could add or remove atoms at the chemical potentials given, as if from a reservoir, and the interface energy includes what that gained; had the two crystals been their only source, with pure elements left over or the alloy's proportions shifted, the same cells would give 0.53 J/m², or less if those elements reacted in turn", "the learned potential has this contact's own cell up to 6% from r²SCAN's, so its choice of cells is less sure", "along (001) this ordered alloy is a stack of pure planes, and the search tried only three of each face's four endings, so which parent compound's layer meets the contact, and a surplus of up to a plane, may come from that limit or from only a slight preference"]}, "run_times": ["structure search with the learned potential PET-MAD, 3 runs (113 to 185 atoms): 564 to 1,167 s each on 16 vCPUs (AMD EPYC).", "r²SCAN relaxation in our DFT code, 3 runs (113 to 185 atoms): 2,148 to 5,225 s each on 16 vCPUs (AMD EPYC).", "r²SCAN single point in our DFT code, 2 runs (184 to 185 atoms): 482 to 742 s each on 60 vCPUs (AMD EPYC, Intel Xeon).", "r²SCAN single point in our DFT code (113 atoms): 963 s on 16 vCPUs (AMD EPYC).", "r²SCAN relaxation of the bulk contact, strained and unstrained, in our DFT code, 3 runs (8 atoms): 111 to 276 s each on 4 vCPUs (AMD EPYC)."]}